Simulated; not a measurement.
{"formula": "CaCuScSe3", "space_group": "Cmcm", "property": "lattice thermal conductivity", "of": {"temperature_K": 300}, "method": {"name": "harmonic phonons by finite displacements in r²SCAN", "program": "Our DFT code for the forces and phonopy 4.13 for the interpolation, with our own scripts for the force constants and sums", "known_error": "In our tests of r²SCAN, 11 of 136 crystals with a measured structure had an imaginary mode, and in 7 crystals whose lowest mode was at 20i to 73i cm⁻¹, VASP's lay within 9 cm⁻¹ of it."}, "notes": ["Wavevectors q are in the reciprocal axes of the conventional cell. After ≡ comes the shortest equivalent one.", "The remaining notes are on the crystal's structure and ground state.", "r²SCAN puts Cu's and Ag's filled d levels too high, so such a compound's gap is typically 0.6 to 1.1 eV too narrow, and can close."], "caution": "Some of these results are doubtful; see the notes after them.", "values": {"conductivity_W_per_m_K": null}, "structure": {"cell": {"a": 3.895, "b": 13.046, "c": 10.174}, "sites": [["Ca", "4c", 0, 0.2429, 0.25], ["Cu", "4c", 0, 0.5257, 0.25], ["Sc", "4a", 0, 0, 0], ["Se", "4c", 0, 0.9144, 0.25], ["Se", "8f", 0, 0.3622, 0.5626]], "relaxed_in": "r²SCAN", "starting_structure": "a calculated one from the Alexandria database"}, "ground_state": {"method": "r²SCAN", "program": "our DFT code", "energy_above_hull_meV_per_atom": 8, "magnetic_order": "none"}, "notes_on_the_results": {"notes": ["No conductivity was calculated, since the Boltzmann equation needs every phonon to be real.", "There are imaginary modes at 1 of the 6 wavevectors that were calculated. The lowest calculated mode is 21i cm⁻¹ at the zone-boundary point q = (1, 0, 0) ≡ (0, 1, 0). It has 58% of its kinetic energy on Se, 19% on Ca and 15% on Sc, and moves the atoms mostly along c. Ca moves furthest. So the crystal would probably distort at 0 K, unless zero-point motion prevents it. Heat can make such a structure stable, which harmonic phonons can't show.", "The remaining notes are on the crystal's structure and ground state.", "The crystal lies 8 meV per atom above another structure of this formula, one from Alexandria in space group P2_1/m."]}, "run_times": {"this_property": ["Our DFT code, r²SCAN single point (12 atoms, 192 k-points): 41 s on 4 vCPUs (Intel Xeon).", "Our DFT code, r²SCAN single point, 54 runs: from 11 s (12 atoms, 192 k-points) to 1.9 min (24 atoms, 96 k-points) on 16 vCPUs, summing to 56 min.", "Our DFT code, r²SCAN DFPT permittivity and Born charges with their ground state (12 atoms, 96 k-points, 324-point k-mesh for the density and further k-points of its own for the field's response): 2.2 min on 16 vCPUs (Intel Xeon).", "phonopy, phonon spectrum and thermal properties from given force constants (12 atoms): 9 s on 4 vCPUs (Intel Xeon).", "phonopy, phonon density of states from given force constants (12 atoms): 3 s on 4 vCPUs (Intel Xeon).", "Together these used 16 vCPU-hours."]}}